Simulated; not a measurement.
{"formula": "SmCrO3", "space_group": "Pnma", "property": "sound speeds, the Debye temperature, and rough estimates of the thermal conductivity", "method": {"name": "Christoffel's equation for sound, starting from the crystal as relaxed in rev-vdW-DF2", "program": "VASP 6.6.1", "run_in": "rev-vdW-DF2", "by_quantity": ["Debye temperature, longitudinal speed of sound, transverse speed of sound: rev-vdW-DF2, from the elastic constants"], "in_general": "The elastic constants, from strained cells in the ground state's own method, give the speeds and the Debye temperature. Cahill's model gives the conductivity of a glass, and Slack's formula a rough one for the crystal, with no scattering calculated and the anharmonicity guessed from Poisson's ratio. In our test on 51 measured crystals, with r²SCAN's elastic constants, Slack's was typically off by a factor of 2.6, either way. The ground state's own program gives the stresses. Our own scripts fit the elastic constants to them, and apply the published formulas.", "caveats": ["Our PAW files hold the 4f electrons of Sm in the core, as those of a trivalent ion, so its 4f moments and levels are left out unless a method treats that shell by name."]}, "structure": {"cell": {"a": 5.537, "b": 7.629, "c": 5.331}, "sites": [["Sm", "4c", 0.0587, 0.25, 0.486], ["Cr", "4a", 0, 0, 0], ["O", "4c", 0.4774, 0.25, 0.5883], ["O", "8d", 0.2048, 0.5462, 0.7016]], "relaxed_in": "rev-vdW-DF2", "starting_structure": "a calculated one from the Materials Project"}, "values": {"longitudinal_sound_speed_of_a_polycrystal_in_km/s": 6.53, "shear_sound_speed_of_a_polycrystal_in_km/s": 3.53, "Debye_mean_of_the_sound_speeds_in_km/s": 3.92, "highest_sound_speed_in_any_direction_in_km/s": 6.93, "lowest_sound_speed_in_any_direction_in_km/s": 2.77, "acoustic_impedance_of_a_polycrystal_in_MRayl": 48.2, "Debye_temperature_from_the_elastic_constants_in_K": 521, "least_lattice_thermal_conductivity_at_300_K_by_Cahill's_model_in_W/(m_K)": 1.24, "lattice_thermal_conductivity_at_300_K_by_Slack's_formula_in_W/(m_K)": 7.4}, "notes_on_the_results": {"notes": ["Sound, from the elastic constants by VASP's rev-vdW-DF2: in a polycrystal 6.53 km/s lengthwise and 3.53 in shear, from a bulk modulus of 192 GPa, a shear modulus of 91.8 GPa and a density of 7.38 g/cm³. Its acoustic impedance is 48.2 MRayl.", "The three waves' speeds in km/s are 5.99, 3.92 and 3.79 along a; 6.93, 3.79 and 3.42 along b; 6.33, 3.92 and 3.42 along c. Over all directions they range from 2.77 to 6.93.", "Debye temperature: 521 K, from a mean speed of 3.92 km/s, which is over the single crystal's directions and weights the slowest waves most.", "Cahill's model gives 1.24 W/(m K) at 300 K for the conductivity that its lattice would have as a glass, which is roughly the least that it could have.", "Slack's formula gives 7.4 W/(m K) at 300 K, for 20 atoms in the primitive cell and a Grüneisen parameter of 1.74, which is only guessed from Poisson's ratio, 0.29. No scattering of phonons was calculated."]}, "run_times": {"this_calculation": ["The learned potential PET-OMat, finite-difference Hessian to precondition DFT's relaxation, 7 runs (20 atoms): 13 to 15 s each on 4 vCPUs (Intel Xeon), summing to 97 s.", "VASP, rev-vdW-DF2 relaxation in a fixed cell for the elastic constants, 7 runs (20 atoms, 90 k-points, spin-polarised): from 5.5 min (2 steps) to 11 min (3 steps) on 32 vCPUs, summing to 58 min.", "Together these used 31 vCPU-hours."]}}